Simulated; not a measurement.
{"formula": "TiNi15Sn4", "space_group": "P4/mmm", "property": "plasma frequency and Fermi velocity", "method": {"name": "r²SCAN", "program": "The DFT code and BoltzTraP2 26.3.1", "known_error": "In our tests on 28 metals, its plasma frequencies missed the measured ones by 13% in the median and were mostly too high, most of all in the magnets Fe and FeSn, at 1.7 and 2.6 times the measured."}, "notes": ["BoltzTraP2 interpolated the bands from 1368 irreducible k-points. The sums over the Fermi surface are at 300 K, without spin–orbit coupling. The plasma frequency is Drude's, unscreened. All electrons are taken to have one mean free path λ, which isn't calculated. Correlations that make electrons heavier are left out."], "values": {"plasma_frequency_eV": 1.92, "rms_fermi_velocity_1e5_m_per_s": 1.83, "resistivity_times_mean_free_path_1e-16_ohm_m2": 29.2, "lowest_plasma_frequency_eV": 1.55, "highest_plasma_frequency_eV": 2.08, "resistivity_times_mean_free_path_along_best_axis_1e-16_ohm_m2": 25.7, "resistivity_times_mean_free_path_along_worst_axis_1e-16_ohm_m2": 40.1}, "structure": {"cell": {"a": 3.672, "c": 18.252}, "sites": [["Ti", "1a", 0, 0, 0], ["Ni", "1c", 0.5, 0.5, 0], ["Ni", "2e", 0, 0.5, 0.5], ["Ni", "2h", 0.5, 0.5, 0.1962], ["Ni", "2h", 0.5, 0.5, 0.3983], ["Ni", "4i", 0, 0.5, 0.0936], ["Ni", "4i", 0, 0.5, 0.297], ["Sn", "2g", 0, 0, 0.1957], ["Sn", "2g", 0, 0, 0.3987]], "relaxed_in": "r²SCAN", "starting_structure": "a calculated one from the Alexandria database"}, "ground_state": {"method": "r²SCAN", "program": "dft", "energy_above_hull_meV_per_atom": 5, "magnetic_order": "none"}, "notes_on_the_results": {"notes": ["The plasma frequency is 2.08 eV in the ab plane and 1.55 along c, with a root mean square of 1.92. On their own k-mesh, these sums have 0.52 states per eV and atom at the Fermi level.", "The resistivity times λ is 25.7 × 10⁻¹⁶ Ω m² in the ab plane and 40.1 along c, with a harmonic mean of 29.2."]}, "run_times": {"this_property": ["r²SCAN single point with band energies, 12 runs (20 atoms, 256 k-points): from 17 s (bands at 45 k-points) to 1.9 min (bands at 456 k-points) on 16 vCPUs (Intel Xeon), summing to 13 min.", "BoltzTraP2, band interpolation and Boltzmann transport, 5 runs (20 atoms, 18 bands): from 4 s (45 irreducible k-points) to 18 s (1,368 irreducible k-points) on 4 vCPUs (AMD EPYC), summing to 38 s.", "Together these used 3.5 vCPU-hours."]}}